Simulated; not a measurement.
{"formula": "C20H16ClNO", "space_group": "P-1", "property": "refractive index and optical absorption", "method": {"name": "r²SCAN+rVV10 by independent particles, moved to HSE06's gap, without excitons, local fields, phonons or spin–orbit coupling", "program": "dft", "known_error": "In our tests on three crystals of molecules or rare-gas atoms the refractive index was 6 to 9% too high, partly because their relaxed cells are denser than the measured ones."}, "notes": ["Local fields, which are strong in a molecule or a molecular ion, would lower the index most along its bonds, and can halve the birefringence, though they hardly changed a carbonate's.", "The onsets rest on HSE06's gap, which is too narrow in such crystals, and leave out excitons, which lower a real edge and so take back much of that error, or reverse it. In our two tests, that gap lay 0.3 and 0.4 eV above the measured edge of absorption.", "Coordinates of k are in the reciprocal axes of the conventional cell."], "caution": "Some of these results are doubtful; see the notes after them.", "values": {"refractive_index_at_long_wavelengths": 1.85, "electronic_permittivity": 3.43, "refractive_index_at_589_nm": 1.92, "refractive_index_at_589_nm_by_polarisation": {"at 23° from b": 1.72, "at 32° from a": 2.0, "at 24° from c": 2.02}, "birefringence_at_long_wavelengths": 0.262, "birefringence_at_589_nm": 0.301, "abbe_number": null, "onset_of_direct_absorption_at_1_per_μm_eV": 2.73, "onset_above_band_gap_eV": 0.06, "onset_of_direct_absorption_at_10_per_μm_eV": 4.08, "direct_absorption_at_589_nm_per_μm": 0, "efficiency_of_an_ideal_solar_cell_0.5_μm_thick_by_direct_absorption_percent": 4.6}, "structure": {"cell": {"a": 5.62, "b": 11.3, "c": 13.01, "alpha": 114.39, "beta": 100.14, "gamma": 95.87}, "sites": [["C", "2i", 0.0097, 0.2039, 0.0669], ["C", "2i", 0.0039, 0.6829, 0.3399], ["C", "2i", 0.0267, 0.6431, 0.2265], ["C", "2i", 0.0791, 0.9386, 0.1745], ["C", "2i", 0.1174, 0.0061, 0.3024], ["C", "2i", 0.1495, 0.1439, 0.8909], ["C", "2i", 0.1928, 0.2157, 0.0103], ["C", "2i", 0.2012, 0.7634, 0.4321], ["C", "2i", 0.2181, 0.878, -0.0029], ["C", "2i", 0.2337, 0.3088, 0.3984], ["C", "2i", 0.2446, 0.6865, 0.2048], ["C", "2i", 0.2493, 0.4233, 0.3826], ["C", "2i", 0.2633, 0.9477, 0.117], ["C", "2i", 0.367, 0.0953, 0.3784], ["C", "2i", 0.3918, 0.2213, 0.3606], ["C", "2i", 0.4144, 0.6337, 0.7079], ["C", "2i", 0.4234, 0.4516, 0.3279], ["C", "2i", 0.4266, 0.8046, 0.4129], ["C", "2i", 0.4299, 0.748, 0.6914], ["C", "2i", 0.4421, 0.7666, 0.2971], ["H", "2i", 0.0453, 0.2593, 0.1605], ["H", "2i", 0.0991, 0.2877, 0.4418], ["H", "2i", 0.168, 0.3488, 0.6436], ["H", "2i", 0.1265, 0.4911, 0.4132], ["H", "2i", 0.1799, 0.7957, 0.5199], ["H", "2i", 0.2147, 0.0909, 0.5129], ["H", "2i", 0.2598, 0.6572, 0.1161], ["H", "2i", 0.2906, 0.1531, 0.8464], ["H", "2i", 0.2756, 0.6111, 0.749], ["H", "2i", 0.3001, 0.8131, 0.7182], ["H", "2i", 0.3624, 0.8864, 0.9536], ["H", "2i", 0.3682, 0.2819, 0.0596], ["H", "2i", 0.3861, 0.2007, 0.719], ["H", "2i", 0.4432, 1.0085, 0.1654], ["H", "2i", 0.4325, 0.5398, 0.3138], ["H", "2i", 0.5142, 0.0428, 0.349], ["O", "2i", 0.0487, 0.0052, 0.6508], ["N", "2i", 0.3732, 0.122, 0.497], ["Cl", "2i", 0.2214, 0.4607, 0.8886]], "relaxed_in": "r²SCAN+rVV10", "starting_structure": "a measured one from the Crystallography Open Database"}, "ground_state": {"method": "r²SCAN+rVV10", "program": "dft", "energy_above_hull_meV_per_atom": 218, "magnetic_order": "none"}, "notes_on_the_results": {"notes": ["Every transition is moved up by 0.81 eV, which makes the least direct gap 2.67 eV, as in HSE06. That is also its band gap.", "The transition across r²SCAN+rVV10's least direct gap, at the zone-boundary point k = (0.5, 0, −0.5), is weak: its Kane energy 2|p|²/m is 0.04 eV, as a mean over polarisations. The first transition at that point whose mean Kane energy is 1 eV or more lies 1.97 eV higher.", "Some polarisation reaches 1 per μm at 2.67 eV, but from 3.15 to 3.96 eV none does, and only at 4.03 eV do they all. The first polarisation lies at 31° from a and the last at 23° from b, 67° apart. In between, the strongest absorption falls back to 0.00 per μm, at 3.30 eV.", "Up to 10 eV, the mean ε₂, smoothed by 0.1 eV, has peaks of 3.8 at 5.1 eV and 4.9 at 6.2 eV.", "The mean index rises by 0.0635 from 656 to 486 nm, for an Abbe number of 14.5, which doesn't count, since the crystal absorbs at or near those wavelengths.", "Sunlight (AM1.5G) offers 4.3 mA/cm² above the band gap of 2.67 eV, of which a film 500 nm thick on a mirror, with no reflection at its front, absorbs 2.1. With only the radiative loss of a perfect absorber with that gap, a film's efficiency would be 4.6%.", "A weaker band lies below the main absorption, and the onset at 1 per μm may be either's.", "The remaining notes are on the crystal's structure and ground state.", "In our tests on crystals of molecules, so narrow a gap in r²SCAN+rVV10 was typically 25 to 40% narrower than HSE06's, which may itself be too narrow."]}, "run_times": {"this_property": ["HSE06 single point with band energies (78 atoms, 12 k-points, bands at 4 k-points): 68 s on 32 vCPUs (Intel Xeon).", "r²SCAN+rVV10 single point with independent-particle optics (78 atoms, 36 k-points, 18-point k-mesh for the optics, 295 bands, k·p interpolation between the k-points): 1.8 min on 16 vCPUs (Intel Xeon).", "r²SCAN+rVV10 single point with independent-particle optics (78 atoms, 36 k-points, 1 k-point for the optics, 100 empty bands): 61 s on 16 vCPUs (Intel Xeon).", "Together these used 82 vCPU-minutes."]}}